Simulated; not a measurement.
{"step": "CH3NH* → CH3N* + H*", "face": "γ-TiAl(110)", "about": "Part of a network of reactions for the thermal atomic layer deposition of TiAl on itself. The slab was cut from the crystal at rev-vdW-DF2's lattice (a = 2.808, c = 4.064 Å), and is 8.4 Å thick, with its lowest 57% of atoms held and Al outermost. Its indices are those of the usual four-atom cell, whose a is √2 times that one. In rev-vdW-DF2 it had the lowest surface energy, by only 1 to 3%, of 8 endings of 5 low-index faces that aren't polar, each in its smallest cell, at chemical potentials midway between those of the film's equilibria with its two neighbouring solids. In rev-vdW-DF2's tests of this slab with Cl, CO and an adatom, a finer k-mesh than the energies' moved an energy of adsorption by up to 0.02 eV (1.3%), a wider cell (where the site was the same) by 0.02 eV (1.4%), and more held layers by 0.09 eV (6.0%), where the percentages are of those energies' mean size. The film is taken to be this form of the crystal, though it may grow in another, or be amorphous. The clean slab has no moment in rev-vdW-DF2, but r²SCAN+rVV10 has a magnetic state that is 5 meV an atom lower, which isn't used.", "method": "Plane-wave PAW DFT in our DFT code. rev-vdW-DF2 made the structures and vibrations, from starts that learned potentials proposed, and r²SCAN+rVV10, optB88-vdW and RPBE are single points on those structures. optB88-vdW is close kin to rev-vdW-DF2, so their agreement shows little, and RPBE has no dispersion, so it binds large fragments too weakly. A star marks what is adsorbed. Each fragment is alone in its cell on a clean face, where a film that grows is crowded and rough. Energies are electronic, with no zero-point energy unless they say so. The slab is Al48Ti36, with its lowest 48 atoms held, in a cell of 1.37 nm² by 25 Å, with a dipole correction. Its k-mesh is 2×2 shifted for structures and 3×3 for energies, which are extrapolated from a Gaussian smearing of 0.2 eV. Each energy had a search for lower electronic states. rev-vdW-DF2's also tested for a magnet, and the other methods have spin only where it found one. Wavenumbers are with the slab held still, so by the reduced mass the stretch of a bond to one of its atoms is too low, by up to about half where that atom is much the lighter. Reactants and products are each at their lowest found, and apart, from runs that aren't among those timed here. Atoms count as bonded within 1.22 times the sum of their covalent radii plus 0.1 Å, and hollows of different stacking aren't told apart.", "search": "The learned potential PET-MAD began 18 scans and 40 guesses with the bonds half made, and refined the lowest, which it also tried at 24 other places. Another learned potential climbed from 32 copies of the lowest tops. DFT tried 1 of the lowest paths, and a lower one may exist. Moves between sites and conformers are taken to be faster than the step. One calculator jumped between all these structures, which is the likely cause of any warning on its trajectory's energy.", "known_errors": ["Against 15 barriers of small molecules on Ru, Rh, Ir and NiAl, derived from measurements (three are those of functionals that match molecular beams, one of them RPBE), the mean absolute error was 0.41 eV (46% of the mean size) in rev-vdW-DF2, 0.50 (55%) in r²SCAN+rVV10, 0.35 (39%) in optB88-vdW and 0.16 (18%) in RPBE. On average rev-vdW-DF2 put the 7 from the gas 0.56 eV (77%) too low, the 5 splittings on the surface 0.29 eV (31%) too low and the 3 recombinations 0.28 eV (22%) too high. In rev-vdW-DF2, 29 differences between them of over 0.2 eV (0.87 on average) were 58% off, and 86% had the right sign. So rev-vdW-DF2 missed our pass mark (0.2 eV and 25%, with differences under 50% off and 85% right in sign). RPBE met it. Trends between faces are barely tested. No measured case had a halogen, a precursor or a large ligand, or was on Mo or a silicide.", "A random 162 steps were searched again on PET-MAD alone, about three times as hard and from another seed. In rev-vdW-DF2 its top was over 0.1 eV lower (about 14% of a typical barrier) in 24, and that much higher in 11. Only 10 of the lower ones were converged saddles that lead to the products, and those were at most 0.5 eV lower.", "As a test of the program alone, VASP made r²SCAN+rVV10 single points on the same structures for 1099 steps of smaller fragments without spin. Its barriers differed from our DFT code's by a mean 0.004 eV (0.6% of their mean size), and by at most 0.03."], "outcome": "The top is a saddle that was converged on DFT's forces, with a negative curvature along its mode. DFT relaxations from its two sides gave the structures before and after it. Those could stop at 0.05 eV/Å, so either may be a shelf and no true minimum.", "top_above_the_reactants_eV": {"rev-vdW-DF2": 0.8, "r²SCAN+rVV10": 0.87, "optB88-vdW": 0.84, "RPBE": 1.04, "range": "0.24 eV, 27% of their mean size (0.07 eV without RPBE)"}, "reaction_energy_eV": {"rev-vdW-DF2": -0.6, "r²SCAN+rVV10": -0.63, "optB88-vdW": -0.58, "RPBE": -0.21, "range": "0.42 eV, 83% of their mean size (0.05 eV without RPBE)", "signs": "agree"}, "rates": {"about": "By transition-state theory, at kT/h over the highest in free energy of the top and the two sides, with no tunnelling, diffusion or count of equivalent paths. Where two fragments meet, a constant is per site, and is to be multiplied by both coverages. The adsorbate's atoms vibrate harmonically on a rigid slab, with imaginary modes and those under 50 cm⁻¹ raised to that, which understates the entropy of what is loosely bound.", "°C": [200, 300, 400], "forward": {"rev-vdW-DF2_zero_point_change_to_the_top_eV": -0.19, "rev-vdW-DF2_prefactor_over_the_top_at_300_°C_per_s": "6.1e+12", "log10_rate_constant_per_s": {"rev-vdW-DF2": [6.2, 7.4, 8.3], "r²SCAN+rVV10": [5.5, 6.8, 7.8], "optB88-vdW": [5.9, 7.2, 8.1], "RPBE": [3.7, 5.4, 6.5], "range": [2.5, 2.0, 1.8], "range_without_RPBE": [0.7, 0.6, 0.5]}}, "backward": {"rev-vdW-DF2_zero_point_change_to_the_top_eV": -0.01, "rev-vdW-DF2_prefactor_over_the_top_at_300_°C_per_s": "3.7e+12", "log10_rate_constant_per_s": {"rev-vdW-DF2": [-2.3, 0.4, 2.2], "r²SCAN+rVV10": [-3.3, -0.5, 1.4], "optB88-vdW": [-2.4, 0.2, 2.1], "RPBE": [-0.6, 1.7, 3.3], "range": [2.7, 2.2, 1.9], "range_without_RPBE": [1.0, 0.9, 0.8]}}}, "in_rev-vdW-DF2": {"apart": {"CH3NH*": "N to 2 Al", "CH3N*": "N to 2 Al and 2 Ti", "H*": "H to 1 Al and 2 Ti"}, "along_the_path": {"before": {"eV_against_the_top_on_the_structures_mesh": -0.81, "parting_N5–H6_Å": 1.03, "bonded": "N to 2 Al"}, "top": {"eV_against_the_top_on_the_structures_mesh": 0.0, "parting_N5–H6_Å": 1.33, "bonded": "N to 2 Al and 1 Ti; H to 1 Ti"}, "after": {"eV_against_the_top_on_the_structures_mesh": -1.35, "parting_N5–H6_Å": 2.47, "bonded": "N to 2 Al and 1 Ti; H to 1 Al and 2 Ti"}}, "at_the_top": {"bonds_to_the_slab_Å": {"N5–Al(s)": [1.91, 1.97], "N5–Ti(s)": [2.44], "H6–Ti(s)": [1.89]}, "own_bonds_Å": {"C1–H2": 1.1, "C1–H3": 1.11, "C1–H4": 1.1, "C1–N5": 1.48, "N5–H6": 1.33}, "bader_charge_e": -1.45, "bader_charges_e": {"C1": 0.3, "H2": 0.0, "H3": 0.0, "H4": 0.01, "N5": -1.68, "H6": -0.09}, "work_function_eV": {"clean": 4.29, "with_it": 4.01}, "d_band_centre_of_the_bonded_atoms_when_clean_eV": 1.13, "largest_move_of_a_slab_atom_Å": 0.31, "wavenumbers_cm-1": "1201i 136 152 192 246 394 444 619 1008 1087 1109 1391 1428 1440 1524 2888 2944 2992", "structure_Å": "C1 0.00 0.00 2.24; H2 0.63 -0.90 2.37; H3 0.59 0.88 2.56; H4 -0.88 -0.08 2.89; N5 -0.41 0.15 0.83; H6 0.64 0.84 0.40; Ti(s) 0.83 -0.04 -1.26; Al(s) -1.24 -1.43 0.00; Al(s) -1.55 1.48 0.08"}}, "run_times": ["a search for a fragment's poses with the learned potential PET-MAD (90 atoms): 152 s on 16 vCPUs (AMD EPYC).", "a search for a step's saddles with the learned potential PET-MAD (90 atoms): 797 s on 16 vCPUs (AMD EPYC).", "rev-vdW-DF2 search for a saddle and its ends in our DFT code, with the learned potential PET-MAD choosing the steps (90 atoms): 327 s on 16 vCPUs (AMD EPYC).", "rev-vdW-DF2 relaxation of a slab in our DFT code (84 atoms): 24 s on 16 vCPUs (AMD EPYC).", "rev-vdW-DF2 single point on a slab in our DFT code, with a search for lower electronic states, 3 runs (84 to 90 atoms): 22 to 273 s each on 16 vCPUs (AMD EPYC).", "r²SCAN+rVV10 single point on a slab in our DFT code, with a search for lower electronic states, 2 runs (84 to 90 atoms): 85 to 155 s each on 16 vCPUs (AMD EPYC).", "optB88-vdW single point on a slab in our DFT code, with a search for lower electronic states, 2 runs (84 to 90 atoms): 35 to 150 s each on 16 vCPUs (AMD EPYC, Intel Xeon).", "RPBE single point on a slab in our DFT code, with a search for lower electronic states, 2 runs (84 to 90 atoms): 26 to 52 s each on 16 vCPUs (AMD EPYC).", "searches for saddles and their ends with a learned potential, and not DFT (90 atoms): 6 s on one shared H100.", "rev-vdW-DF2 force constants of an adsorbate by finite differences in our DFT code (90 atoms): 435 s on 16 vCPUs (AMD EPYC)."]}